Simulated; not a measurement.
{"formula": "ZrHg2In", "space_group": "P4/mmm", "property": "orbital make-up of the electronic states", "method": {"name": "r²SCAN, with Löwdin's projections of the states", "program": "our DFT code", "known_error": "In our tests on 61 crystals, our DFT code and VASP agreed within 0.05 eV on a centre and 1 point on a share nine times in ten, but another choice of orbitals often changes a share by 10 to 60% of itself, and typically moves a centre by 0.1 eV, or by 0.3 for an early metal's d and 0.7 for a metal's p."}, "notes": ["Our DFT code projects the states on free atoms' orbitals, made orthogonal by Löwdin's method, and our own script averages over energy, so counts and shares are approximate.", "A shell's centre is the mean energy of the middle 80% of its filled states, over all its element's atoms, and its marks are the means around their 10% and 90% points. Its count includes its share of the bonds, so a formally empty shell has one too.", "Energies are from the Fermi level, and states are counted down to −17 eV. A shell may have gaps between its marks, so its centre is a mean and needn't be a level. Weight in a distant band can pull a mark far out, and the centre too.", "Densities of states are of both spins, and are converged to about 5%, except beside narrow peaks and in dips. Those at the Fermi level are averaged over about 0.1 eV, so beside a steep edge they take in its tail.", "The rest of the states lies in shells that aren't named, such as most elements' outer s, or in no orbital, as between the atoms. Most metals' empty p shells aren't projected on, so their neighbours' counts and shares take in part of that weight.", "These states are calculated without spin–orbit coupling, which would split Hg 5d and In 5p."], "structure": {"cell": {"a": 4.373, "c": 4.479}, "sites": [["Zr", "1a", 0, 0, 0], ["Hg", "2e", 0, 0.5, 0.5], ["In", "1c", 0.5, 0.5, 0]], "relaxed_in": "r²SCAN", "starting_structure": "a calculated one from the Alexandria database"}, "values": {"filled_shells": {"Zr 4d": {"electrons_per_atom": 3.5, "centre_eV": -1.72, "lower_mark_eV": -6.2, "upper_mark_eV": -0.3}, "Hg 5d": {"electrons_per_atom": 9.9, "centre_eV": -7.75, "lower_mark_eV": -8.5, "upper_mark_eV": -6.9}, "In 5s": {"electrons_per_atom": 1.4, "centre_eV": -5.84, "lower_mark_eV": -8.9, "upper_mark_eV": -2.6}, "In 5p": {"electrons_per_atom": 2.6, "centre_eV": -3.26, "lower_mark_eV": -7.8, "upper_mark_eV": -0.8}}, "states_at_the_fermi_level_per_eV_per_atom": 0.35, "mean_states_per_eV_per_atom_in_ranges_from_the_fermi_level": {"−1.5 to 0 eV": 0.6, "−0.3 to 0 eV": 0.35, "0 to 0.3 eV": 0.33, "0 to 1.5 eV": 0.38}, "shares_at_the_fermi_level_percent": {"Zr 4d": 70, "In 5p": 11, "Hg 5d": 3, "In 5s": 1, "the rest": 15}, "states_at_the_fermi_level_per_eV_per_atom_of_its_element": {"Zr 4d": 0.98, "Hg 5d": 0.021, "In 5s": 0.008, "In 5p": 0.16}}, "ground_state": {"method": "r²SCAN", "program": "our DFT code", "energy_above_hull_meV_per_atom": 0, "magnetic_order": "none"}, "notes_on_the_results": {"notes": ["Within 1.5 eV of the Fermi level the density of states, per eV and atom and averaged over about 0.1 eV, is highest (0.91) at the upper end of that range. Within 1.5 eV of the Fermi level it is lowest (0.25) at +1.05 eV."]}, "run_times": {"this_property": ["Our DFT code, r²SCAN single point with density of states (4 atoms, 8×8×8 k-mesh, 15×15×15 k-mesh for the density of states): 25 s on 4 vCPUs (Intel Xeon)."]}}